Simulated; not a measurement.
{"fragment": "SiHI2", "formula": "SiHI2", "covered_by": "Br*, 8 in the cell, or 6.5 a nm²", "face": "tetragonal MoSi₂(112)", "about": "Part of a network of reactions for the thermal atomic layer deposition of MoSi2 on itself. The slab was cut from the crystal at rev-vdW-DF2's lattice (a = 3.215, c = 7.867 Å), and is 8.3 Å thick, with its lowest 57% of atoms held and Si outermost. In rev-vdW-DF2 it had the lowest surface energy of 19 endings of 9 low-index faces that aren't polar, each in its smallest cell, at chemical potentials midway between those of the film's equilibria with its two neighbouring solids. In rev-vdW-DF2's tests of this slab with Cl, CO and an adatom, a finer k-mesh than the energies' moved an energy of adsorption by up to 0.02 eV (1.8%), a wider cell (where the site was the same) by 0.03 eV (2.3%), and more held layers by 0.09 eV (7.4%), where the percentages are of those energies' mean size. Its outer atoms shift off their symmetric places, in patterns that lie within 0.02 eV a cell of one another. The film is taken to be this form of the crystal, though it may grow in another, or be amorphous.", "method": "Plane-wave PAW DFT in our DFT code. rev-vdW-DF2 made the structures and vibrations, from starts that learned potentials proposed, and r²SCAN+rVV10, optB88-vdW and RPBE are single points on those structures. optB88-vdW is close kin to rev-vdW-DF2, so their agreement shows little. RPBE has no dispersion, so it binds large fragments too weakly, to the slab and to each other. A star marks what is adsorbed. Energies are electronic, with no zero-point energy unless they say so. PET-MAD ran with D3 dispersion. The slab is Mo24Si60, with its lowest 48 atoms held, in a cell of 1.24 nm² by 25 Å, with a dipole correction. Its k-mesh is 2×2 shifted for structures and 3×3 for energies, which are extrapolated from a Gaussian smearing of 0.2 eV. Each energy had a search for lower electronic states. rev-vdW-DF2's also tested for a magnet, and the other methods have spin only where it found one. In a bond or a structure the slab's atoms are marked (s) and the layer's (l), and z is from the slab's highest atom under the layer alone. Atoms count as bonded within 1.22 times the sum of their covalent radii plus 0.1 Å, and hollows of different stacking aren't told apart. Wavenumbers are with the slab held still, so by the reduced mass the stretch of a bond to one of its atoms is too low, by up to about half where that atom is much the lighter. The layer is held still too, so the stretch of a heavy atom's bond to one of its light atoms can be several times too low. The layer's copies are spectators, and whatever the equation names is added to them. Every structure has that same count, which stay whole on the slab but are arranged anew, and its energy is taken against the layer alone, as its own search arranged it, which needn't be the lowest way. What is added can squeeze the spectators into the rest of a small cell, which can cost more than on a wide face at this coverage. Only a metal atom that is added, bare or in a complex, may bond to spectators, and not if one of its ligands is their like. Any other bond to one counts as another species, and so as another step. Whether such a layer would form, or last at a process's temperature, isn't tested here.", "the_layer_alone_in_rev-vdW-DF2": {"copies_by_their_bonds": {"Br to 1 Si": 6, "Br to 1 Mo and 1 Si": 2}, "it_rebuilds_the_face": "It moves atoms of the slab by up to about 0.9 Å."}, "known_errors": ["Against 9 binding energies of H, O and small molecules on Ru, Rh and Ir, derived from measurements, the mean absolute error was 0.33 eV (29% of the mean size) in rev-vdW-DF2, 0.49 (43%) in r²SCAN+rVV10, 0.33 (29%) in optB88-vdW and 0.29 (25%) in RPBE. In rev-vdW-DF2, all of them were too strong. RPBE's error is mostly that of NH₃ and two alkanes, which it binds too weakly or not at all. In rev-vdW-DF2, 7 differences between them of over 0.2 eV (0.61 on average) were 25% off, and 100% had the right sign. So rev-vdW-DF2 missed our pass mark (0.2 eV and 25%, with differences under 50% off and 85% right in sign). Trends between faces are barely tested. No measured case had a halogen, a precursor or a large ligand, or was on Mo or a compound.", "That check is of clean faces. Among spectators only two values were checked, water's binding among O on Ru and CO's barrier to burning among O on Rh (with 0.44 of a layer, against the measured 0.5), and the mean absolute error was 0.18 eV (20% of the mean size) in rev-vdW-DF2, 0.33 (37%) in r²SCAN+rVV10, 0.18 (21%) in optB88-vdW and 0.27 (30%) in RPBE. These are too few for a pass.", "A lower arrangement may exist. A fragment that is no step's reactant has seldom had such a start.", "Of 161 random states and tops on covered faces, a search twice as long from another seed found one lower by over 0.1 eV for 29 (18%), by 1.12 eV at most, and only a higher one for 25. It found one for 1 of the 2 that had none.", "In 14 random cases with no spin in the narrower cells, VASP's r²SCAN+rVV10 gave the saddles' heights over their two ends within 0.008 eV of this program's on average (1.0% of their mean size), and 0.04 eV at worst."], "search": "The learned potential PET-MAD relaxed 124 starts, and then 64 changes to the lowest. Some were set aside, as it bonded to a spectator (23 starts); it broke up (6 starts); a spectator rose out of contact with the slab (6 starts). Another learned potential relaxed the lowest again. DFT relaxed 5 of the proposed structures.", "reaction": "2 HI(g) + SiH4(g) → SiHI2* + 2.5 H2(g)", "its_energy_eV": {"covered": {"rev-vdW-DF2": -1.55, "r²SCAN+rVV10": -1.64, "optB88-vdW": -1.68, "RPBE": 0.16, "range": "1.84 eV, 146% of their mean size (0.13 eV without RPBE)", "signs": "differ, but only by RPBE's"}, "clean": {"rev-vdW-DF2": -2.67, "r²SCAN+rVV10": -2.79, "optB88-vdW": -2.77, "RPBE": -1.76}}, "rise_from_the_clean_face_eV": {"rev-vdW-DF2": 1.12, "r²SCAN+rVV10": 1.16, "optB88-vdW": 1.09, "RPBE": 1.92, "range": "0.83 eV, 63% of their mean size (0.07 eV without RPBE)", "signs": "agree"}, "in_rev-vdW-DF2": {"bonded": "Si to 1 Si", "bonded_on_the_clean_face": "Si to 1 Si", "bonds_to_the_slab_Å": {"Si2–Si(s)": [2.39]}, "own_bonds_Å": {"I1–Si2": 2.46, "Si2–H3": 1.49, "Si2–I4": 2.48}, "bader_charge_e": -0.04, "bader_charges_e": {"I1": -0.46, "Si2": 1.48, "H3": -0.6, "I4": -0.46}, "work_function_eV": {"the_layer_alone": 5.46, "with_it": 5.27}, "wavenumbers_cm-1": "30 33 42 54 59 96 230 351 360 649 668 2134", "to_the_nearest_spectators_Å": ["I4–Br(l) 3.70", "I1–Br(l) 3.72", "I4–Br(l) 3.73"], "structure_Å": "I1 0.00 0.00 3.25; Si2 2.17 -0.69 2.30; H3 2.29 -2.16 2.48; I4 3.92 0.32 3.73; Si(s) 2.20 -0.20 -0.04; Br(l) 3.59 2.81 1.02; Br(l) -1.09 3.39 2.17; Br(l) 6.42 -0.66 1.14"}, "doubts": ["Some of these results are doubtful; see the notes after them."], "notes_on_the_results": {"doubts": ["SiHI2*, with the layer, moves an atom of the slab by about 1.08 Å, so it doesn't simply lie on the face as that was cut.", "In rev-vdW-DF2 1 of 5 starts of SiHI2* on the clean face didn't stay as they were. The lowest of those became SiHI* + I*, 0.23 eV below the given state, which may be short-lived."]}, "run_times": ["a search for a fragment's layers with the learned potential PET-MAD (102 atoms): 2,178 s on 16 vCPUs (AMD EPYC).", "anneals by molecular dynamics, and relaxations with a learned potential, and not DFT (92 atoms): 84 s on one shared H100.", "relaxations with a learned potential, and not DFT, 2 runs (92 to 96 atoms): 1 to 2 s each on one shared H100.", "rev-vdW-DF2 relaxation of a slab in our DFT code, 10 runs (92 to 96 atoms): 58 to 246 s each on 16 vCPUs (AMD EPYC, Intel Xeon).", "rev-vdW-DF2 single point on a slab in our DFT code, with a search for lower electronic states, 3 runs (92 to 96 atoms): 25 to 230 s each on 16 vCPUs (AMD EPYC).", "a search for a fragment's poses with the learned potential PET-MAD (88 atoms): 358 s on 16 vCPUs (AMD EPYC).", "a search for a fragment's poses among spectators with the learned potential PET-MAD (96 atoms): 430 s on 16 vCPUs (AMD EPYC).", "r²SCAN+rVV10 single point on a slab in our DFT code, with a search for lower electronic states, 2 runs (92 to 96 atoms): 128 to 144 s each on 16 vCPUs (AMD EPYC).", "optB88-vdW single point on a slab in our DFT code, with a search for lower electronic states, 2 runs (92 to 96 atoms): 42 to 49 s each on 16 vCPUs (AMD EPYC).", "RPBE single point on a slab in our DFT code, with a search for lower electronic states, 2 runs (92 to 96 atoms): 29 to 37 s each on 16 vCPUs (AMD EPYC).", "rev-vdW-DF2 force constants of an adsorbate by finite differences in our DFT code (96 atoms): 755 s on 16 vCPUs (Intel Xeon)."]}